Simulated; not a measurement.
{"formula": "Ga4SnS7", "space_group": "Pc", "property": "elastic stiffness", "method": {"name": "r²SCAN, from the stresses under strains of about 1% with the atoms relaxed, at 0 K", "program": "dft", "known_error": "In our tests of r²SCAN on semiconductors and insulators without moments, the bulk modulus was typically 6% from the measured one (167 crystals), and the shear modulus 4%, mostly too high (57)."}, "notes": ["The constants are the independent ones, in Voigt's notation, with x along a and y in the plane of a and b.", "The first three moduli are a polycrystal's, as Hill's means of Reuss's and Voigt's bounds, and they give the sound speeds and the Debye temperature. The hydrostatic bulk modulus is a single crystal's, in the limit of zero pressure. The minimum conductivity is Cahill's estimate of what vibrations alone would carry in the same solid fully disordered, at high temperature, and isn't the crystal's.", "An elastically stable crystal can still have unstable vibrations.", "The values leave out spin–orbit coupling.", "The remaining notes are on the crystal's structure and ground state.", "The gap in r²SCAN is typically 20 to 30% too narrow, by our tests."], "values": {"bulk_modulus_GPa": 34.4, "shear_modulus_GPa": 20.5, "young_modulus_GPa": 51.2, "poisson_ratio": 0.25, "elastically_stable": true, "elastic_constants_GPa": {"C11": 86.1, "C12": 18.0, "C13": 11.6, "C22": 64.7, "C23": 15.3, "C33": 71.9, "C44": 19.8, "C55": 12.9, "C66": 16.6, "C15": -0.1, "C25": -0.9, "C35": -5.1, "C46": 0.2}, "density_g_per_cm3": 3.67, "hydrostatic_bulk_modulus_GPa": 34.0, "bulk_modulus_bounds_GPa": [34.0, 34.7], "shear_modulus_bounds_GPa": [19.2, 21.7], "universal_anisotropy_index": 0.68, "bulk_over_shear_modulus": 1.68, "young_moduli_along_x_y_z_GPa": [80.3, 58.6, 65.8], "linear_compressibilities_along_x_y_z_per_TPa": [7.92, 10.8, 10.7], "longitudinal_sound_speed_km_per_s": 4.1, "transverse_sound_speed_km_per_s": 2.36, "mean_sound_speed_km_per_s": 2.62, "debye_temperature_K": 273, "minimum_lattice_thermal_conductivity_W_per_m_K": 0.6}, "measured": ["Measured: density 3.757 g/cm³ (monoclinic, calculated from X-ray cell)."], "structure": {"cell": {"a": 7.31, "b": 6.42, "c": 12.515, "beta": 106.36}, "sites": [["Ga", "2a", 0, 0.0605, 0], ["Ga", "2a", 0.2491, 0.4251, 0.508], ["Ga", "2a", 0.3703, 0.2469, 0.2424], ["Ga", "2a", 0.5044, 0.0726, 0.0022], ["Sn", "2a", 0.8489, 0.3677, 0.1984], ["S", "2a", 0.0916, 0.0642, 0.1915], ["S", "2a", 0.2163, 0.2435, 0.9294], ["S", "2a", 0.3629, 0.4198, 0.6924], ["S", "2a", 0.4771, 0.2628, 0.4367], ["S", "2a", 0.6029, 0.0608, 0.1935], ["S", "2a", 0.7325, 0.2586, 0.9565], ["S", "2a", 0.9626, 0.2702, 0.4358]], "relaxed_in": "r²SCAN", "starting_structure": "a measured one from the Crystallography Open Database"}, "ground_state": {"method": "r²SCAN", "program": "dft", "energy_above_hull_meV_per_atom": 0, "magnetic_order": "none"}, "run_times": {"this_property": ["r²SCAN relaxation in a fixed cell for the elastic constants, 9 runs (24 atoms, 36 k-points): from 26 s (5 steps) to 70 s (7 steps) on 16 vCPUs (AMD EPYC), summing to 7.3 min."]}}